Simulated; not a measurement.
{"formula": "TlAg3Cl2F6", "space_group": "C2/m", "property": "relaxed structure and formation energy", "method": {"name": "r²SCAN", "program": "our DFT code", "known_error": "On oxides and halides in our tests, it missed measured formation enthalpies by 0.07 eV per atom and volumes by 1% on average. Its competing phases and elements may have used any of our builds. Put on one zero, their energies agreed within 0.13 meV per atom in nine of ten, but about one magnetic run in fifty ended in another state."}, "notes": ["DFT took every step of the relaxation. No distortion of lower symmetry was looked for, except any that an order of spins or orbitals brings, so the crystal may be unstable against one.", "The values with spin–orbit coupling rest on a further run, with no atom moved and the spins started along c. All the others leave it out. In our tests on six compounds, our DFT code and VASP differed by 0.01 eV per atom on average in the coupling's effect on the formation energy.", "The hull is built from a list of measured and predicted phases of these elements, in the same method. Most of those were relaxed by a learned potential and then loosely by DFT, which in a few left the potential's cell as it was.", "In our tests the cohesive energies of 22 transition metals missed by 0.4 eV per atom on average, and a compound carries its elements' errors in proportion.", "Without spin–orbit coupling, which lowers free atoms of Tl, Pb, Bi and Po, the cohesive energy is too high.", "A label such as Ag1 counts that element's sites, in the structure's order.", "The formation energy is relative to hcp Tl, fcc Ag, Cl₂ molecules and F₂ molecules.", "Our list of phases has no other structure of this formula, so none was compared.", "Its gap is called direct or indirect in the zone of the magnetic cell, which is twice as large as the crystal's primitive cell and folds its bands.", "r²SCAN can choose the wrong magnetic order, or give one to a crystal that really has none."], "caution": "Some of these results are doubtful; see the notes after them.", "structure": {"cell": {"a": 12.694, "b": 6.824, "c": 4.825, "beta": 93.22}, "sites": [["Tl", "2a", 0, 0, 0], ["Ag", "2d", 0, 0.5, 0.5], ["Ag", "4e", 0.25, 0.25, 0], ["Cl", "4i", 0.3254, 0, 0.7055], ["F", "4i", 0.164, 0, 0.1959], ["F", "8j", 0.0692, 0.2319, 0.7635]], "relaxed_in": "r²SCAN", "before_relaxation": {"source": "a calculated one from the Alexandria database", "space_group": "C2/m", "cell": {"a": 12.781, "b": 6.918, "c": 4.97, "beta": 92.42}, "sites": [["Tl", "2a", 0, 0, 0], ["Ag", "2d", 0, 0.5, 0.5], ["Ag", "4e", 0.25, 0.25, 0], ["Cl", "4i", 0.329, 0, 0.7153], ["F", "4i", 0.1608, 0, 0.2017], ["F", "8j", 0.0702, 0.2342, 0.7646]]}}, "values": {"formation_energy_eV_per_atom": -1.301, "energy_above_hull_meV_per_atom": 48, "cohesive_energy_eV_per_atom": 2.85, "band_gap_eV": 0.09, "gap_is_direct": false, "least_direct_gap_eV": 0.23, "density_g_per_cm3": 5.67, "volume_Å3_per_atom": 17.38, "magnetic_order": "antiferromagnetic", "kind_of_order_is_decided_in_this_method": true, "net_moment_μB_per_formula_unit": 0.0, "formation_energy_with_spin_orbit_eV_per_atom": -1.291, "band_gap_with_spin_orbit_eV": 0.08, "dimensions_of_bonding": 3, "is_polar": false, "nearest_neighbours_Å": {"Tl–F": 2.17, "Ag–F": 2.26, "Ag–Cl": 2.45}, "neighbours": {"Tl": "6 F (4 at 2.17 and 2 at 2.24 Å) [TlF₆ octahedron, angles 80 to 100°]", "Ag1": "4 F at 2.37 Å and 2 Cl at 2.48 Å [AgF₄Cl₂ octahedron, angles 79 to 101°]", "Ag2": "4 F (2 at 2.26 and 2 at 2.51 Å) and 2 Cl at 2.45 Å [AgF₄Cl₂ octahedron, uneven bonds, angles 73 to 107°]", "Cl": "3 Ag (2 at 2.45 and 1 at 2.48 Å)", "F1": "1 Tl at 2.24 Å and 2 Ag at 2.26 Å", "F2": "1 Tl at 2.17 Å and 2 Ag at 2.37 and 2.51 Å"}, "shortest_distances_of_other_pairs_Å": {"Ag–Ag": 3.41, "Tl–Ag": 3.6}, "lowest_mixture_of_other_formulas": [{"formula": "AgF2", "space_group": "Pbca", "share_of_atoms": 0.375, "formation_energy_eV_per_atom": -1.328, "structure_is_from": "the Materials Project"}, {"formula": "TlF3", "space_group": "Pnma", "share_of_atoms": 0.333, "formation_energy_eV_per_atom": -2.006, "structure_is_from": "the Materials Project"}, {"formula": "Ag3Cl4", "space_group": "P-1", "share_of_atoms": 0.292, "formation_energy_eV_per_atom": -0.626, "structure_is_by_analogy": true}], "energy_above_that_mixture_meV_per_atom": 48}, "notes_on_the_results": {"notes": ["Through its 6 F, Tl shares edges with 4 Ag, and corners with 4 Ag. Through its 2 Cl and 4 F, Ag1 shares corners with 4 Tl and 8 Ag (Ag–F/Cl–Ag 121 to 128°). Through its 2 Cl and 4 F, Ag2 shares edges with 2 Tl and 2 Ag, and corners with 4 Ag (Ag–F/Cl–Ag 121 to 128°).", "Started from a learned potential's guess instead, DFT relaxes the crystal into another form, which isn't clearly lower.", "Spin–orbit coupling changes the gap by at most a third, and on average narrows the direct gaps by under a third of the least one, so the bands are taken not to be inverted by it.", "Without a U, the gap in r²SCAN of a compound with moments on an open d shell can be several times too narrow."]}, "run_times": {"relaxation_and_ground_state": ["The learned potential PET-MAD, first guess at the structure, which DFT may not use (12 atoms): 16 s on 4 vCPUs (Intel Xeon).", "Our DFT code, r²SCAN single point, 4 runs (12 atoms): from 5 s (120 k-points, light settings) to 33 s (48 k-points, spin-polarised) on 4 vCPUs, summing to 74 s.", "Our DFT code, r²SCAN single point, 29 runs (spin-polarised): from 5 s (12 atoms, 144 k-points, light settings) to 58 s (24 atoms, 210 k-points) on 16 vCPUs, summing to 9.2 min.", "Our DFT code, r²SCAN relaxation, 3 runs (12 atoms, spin-polarised): from 14 s (72 k-points, 6 steps) to 39 s (192 k-points, 10 steps) on 16 vCPUs (Intel Xeon), summing to 77 s.", "Our DFT code, r²SCAN single point with band energies, 4 runs (24 atoms, spin-polarised): from 48 s (72 k-points, bands at 15 k-points) to 1.8 min (200 k-points, bands at 182 k-points) on 16 vCPUs (Intel Xeon), summing to 4.8 min.", "Our DFT code, r²SCAN+SOC single point with band energies, 2 runs (24 atoms, 72 k-points): 84 s (bands at 15 k-points) and 92 s (with a search for the band edges over many further k-points) on 16 vCPUs (Intel Xeon).", "Together these used 4.9 vCPU-hours."]}}